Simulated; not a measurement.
{"formula": "Fe3Pt2", "space_group": "P4/mmm", "property": "magnetic ground state among collinear orders", "method": {"name": "r²SCAN", "program": "dft", "known_error": "On metals of V to Ni other than oxides and halides in our tests, it told rightly whether a magnet has a net moment or is an antiferromagnet in 82 of 96, made strong magnets' net moments 14% too large on average, and gave moments to 13 of 22 that have no magnetic order. Its competing phases and elements may have used one too. Put on one zero, their energies agreed within 0.13 meV per atom in nine of ten, but about one magnetic run in fifty ended in another state."}, "notes": ["The moments are spins alone, and a site's is that within a sphere whose radius is about 0.4 of its atom's shortest bond.", "A label such as Fe1 counts that element's sites, in the structure's order.", "The values with spin–orbit coupling rest on a further run, with no atom moved and the spins started along c. All the others leave it out.", "Moments that are too large can reverse the polarisation's sign, as they do in iron.", "r²SCAN puts the magnetic metals Cr, Fe and Co too low in energy beside many of their compounds, so one that has been made can seem unstable, most of all where that element is among its competing phases.", "In our tests r²SCAN made most magnetic metals' net moments too large, a few by over half. A weak moment can be several times too large, and even a large one may not be real."], "caution": "Some of these results are doubtful; see the notes after them.", "values": {"magnetic_order": "ferromagnetic", "kind_of_order_is_decided_in_this_method": true, "net_moment_μB_per_formula_unit": 9.98, "magnetisation_T": 1.72, "site_moments_μB": {"Fe1": 3.31, "Fe2": 2.85, "Fe3": 3.31, "Fe4": 3.1, "Pt1": 0.42, "Pt2": 0.44}, "spin_polarisation_at_fermi_level_percent": -60, "with_spin_orbit": {"sizes_of_spin_moments_μB": {"Fe": {"from": 2.85, "to": 3.31}, "Pt": 0.43}, "net_spin_moment_μB_per_formula_unit": 9.99}, "without_it_on_the_same_k_points": {"sizes_of_spin_moments_μB": {"Fe": {"from": 2.85, "to": 3.32}, "Pt": 0.43}, "net_spin_moment_μB_per_formula_unit": 10.02}, "list_of_orders": [{"order": "parallel spins", "energy_meV_per_magnetic_atom": 0}, {"order": "spins opposed in none of the Fe2–Fe4 pairs at 2.49 Å, none of the Fe3–Fe4 pairs at 3.63 Å, all of the Fe1–Fe3 pairs at 3.67 Å and all of the Fe1–Fe4 pairs at 7.30 Å", "energy_meV_per_magnetic_atom": 3.0}, {"order": "spins opposed in none of the Fe2–Fe4 pairs at 2.49 Å, half of the Fe3–Fe4 pairs at 3.63 Å, half of the Fe1–Fe3 pairs at 3.67 Å and none of the Fe1–Fe4 pairs at 7.30 Å", "energy_meV_per_magnetic_atom": 18.1}, {"order": "spins opposed in all of the Fe2–Fe4 pairs at 2.49 Å, none of the Fe3–Fe4 pairs at 3.63 Å, none of the Fe1–Fe3 pairs at 3.67 Å and none of the Fe1–Fe4 pairs at 7.30 Å", "energy_meV_per_magnetic_atom": 245}]}, "structure": {"cell": {"a": 2.762, "c": 17.739}, "sites": [["Fe", "1a", 0, 0, 0], ["Fe", "1d", 0.5, 0.5, 0.5], ["Fe", "2g", 0, 0, 0.2076], ["Fe", "2g", 0, 0, 0.4126], ["Pt", "2h", 0.5, 0.5, 0.1032], ["Pt", "2h", 0.5, 0.5, 0.3131]], "relaxed_in": "r²SCAN", "starting_structure": "a guess, made by putting other elements into another crystal's structure, and relaxing or resizing it with learned potentials"}, "ground_state": {"method": "r²SCAN", "program": "dft", "energy_above_hull_meV_per_atom": 16}, "notes_on_the_results": {"notes": ["By their coarse meshes of k-points, the list's energies can be several meV off.", "The polarisation is averaged over about 0.1 eV, and is negative since it favours the minority spin.", "This is the lowest state found from 37 collinear starts. The list's distances and energies, per Fe, are from rougher runs with fewer k-points, on the structure relaxed from parallel spins. With the two compared states relaxed and with the full k-points, the best other state lies 4.9 meV per Fe higher. The list leaves out further states, from +18.4 up."]}}